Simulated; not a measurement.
{"material": "amorphous BaO on SiGe", "family": "amorphous insulators on silicon, germanium and other cubic channels", "design": {"channel": "SiGe", "host": "Ba", "guest": null, "share": 0.1, "nitrogen": 0}, "what": "one periodic stack of amorphous BaO and SiGe(001), with two interfaces", "formula": "Ba51Ge44O67Si44", "method": "A stack is periodic, with two abrupt interfaces on SiGe(001), and has no native oxide, interlayer, hydrogen or fixed charge. The insulator has just enough extra anions to take the electrons of the faces' cut bonds. The channel is an unstrained, ordered cell of eight atoms, and not a random alloy. The insulator was melted and quenched between the faces by the learned potential PET-MAD, with every mass set to 25 u, under restraints that keep the channel whole, its back bonds free of anions, the anions apart and the film unpolarised. Then r²SCAN relaxed it for up to about eight steps at one k-point, with the channel's inner planes held, and lined up the two sides by the potentials at their atoms. The insulator's edges are medians over 6 cells of the glass alone, which PET-MAD quenched and r²SCAN relaxed. They are from PBE0 with 1/ε∞ of exact exchange, in one snapshot of PET-MAD's zero-point and 300 K vibrations. The channel's edges are HSE06's at r²SCAN's lattice, with the valence edge raised as spin–orbit coupling raises r²SCAN's. The code is our DFT code, but for the channel's lattice and spin–orbit shift and the glass's ε∞, which are VASP's.", "check_against_measurements": {"summary": "This method failed its check, against internal photoemission from one group on 12 channels and photoemission from seven groups on silicon. Between channels, a change in the insulator's conduction edge over the channel's valence edge was 0.68 eV off (root mean square), where 0.5 was allowed and predicting no change gives 0.70. A change of insulator was 0.69 eV off for electrons, against 0.64, and 0.87 for holes, against 0.92. Without silica, both were about twice as far off as predicting no change. Against internal photoemission, the conduction edges of insulators other than silica lay 0.5 eV too low on silicon, on average, and 0.5 eV too high on germanium. Barriers for holes were 0.7 eV too high on average, and Al₂O₃'s and HfO₂'s on silicon 0.9 to 2.3 eV too high. Nine of the alloy channels weren't compared, SiGe among them. The channel's gap, which the barrier for electrons subtracts, is unchecked, as are the density, the permittivity and the bonds.", "properties": {}}, "caveats": ["The potential feels no long-range field, and it sets where the ions near the interface end up, and so the interface's dipole. Melting eight pairs again in r²SCAN moved their mean barriers by up to 0.7 eV, and the standard errors leave that out.", "A stack has a gap if r²SCAN gives it over 0.3 eV at its one k-point. The others are averaged in, and the mean is unsound if they are the majority.", "By our own rule, a cell is partly crystallised if its cations' strongest Bragg peak is over half a perfect crystal's. Glassy ones have 0.15 to 0.4 of it, and some lie between.", "The hybrid's gaps of these glasses can miss those of real films by about 2 eV either way. Silica's is 9.9 eV against a measured 8.9 (Afanas'ev and Stesmans, 2000)."], "this_stack": {"electron_barrier_ev": -0.108, "hole_barrier_ev": 2.924, "r2scan_gap_at_one_k_point_ev": 0.205}, "mean_of_all_stacks": {"electron_barrier_ev": 0.927, "hole_barrier_ev": 1.889, "percent_with_a_gap": 80.0}, "partly_crystallised": false, "strongest_bragg_peak_of_the_cations": 0.256, "mean_atom_of_the_channel_faces": {"bonds_to_insulator_anions": 2.125, "bonds_to_insulator_cations": 0.0, "bonds_along_the_face": 0.0, "share_with_under_four_bonds": 0.0}, "largest_force_left_ev_angstrom": 0.236, "quench_ps": 13.8, "structure_from_learned_potential": {"lattice_angstrom": [[11.106, 0.0, 0.0], [0.0, 11.106, 0.0], [0.0, 0.0, 38.983]], "sites_fractional": [["Si", 0.9803, 0.9789, 0.3572], ["Ge", 0.2801, 0.2561, 0.3502], ["Si", 0.0258, 0.5198, 0.3524], ["Ge", 0.2444, 0.7343, 0.3544], ["Si", 0.5798, 0.001, 0.3773], ["Ge", 0.7432, 0.2398, 0.3545], ["Si", 0.4911, 0.4751, 0.359], ["Ge", 0.7742, 0.7609, 0.3548], ["Si", 0.1268, 0.372, 0.32], ["Ge", 0.4055, 0.1039, 0.3216], ["Si", 0.1274, 0.8821, 0.321], ["Ge", 0.3929, 0.6214, 0.322], ["Si", 0.6228, 0.376, 0.3203], ["Ge", 0.8807, 0.1184, 0.3202], ["Si", 0.6205, 0.8836, 0.3254], ["Ge", 0.885, 0.6239, 0.3177], ["Si", 0.0033, 0.2485, 0.2852], ["Ge", 0.2531, 0.0077, 0.2855], ["Si", 0.0081, 0.7545, 0.2845], ["Ge", 0.2518, 0.503, 0.2854], ["Si", 0.5027, 0.2481, 0.2848], ["Ge", 0.744, 0.9988, 0.2856], ["Si", 0.5077, 0.755, 0.2868], ["Ge", 0.7479, 0.5011, 0.285], ["Si", 0.1223, 0.125, 0.2493], ["Ge", 0.3778, 0.375, 0.2493], ["Si", 0.1223, 0.625, 0.2493], ["Ge", 0.3778, 0.875, 0.2493], ["Si", 0.6223, 0.125, 0.2493], ["Ge", 0.8778, 0.375, 0.2493], ["Si", 0.6223, 0.625, 0.2493], ["Ge", 0.8778, 0.875, 0.2493], ["Si", 0.0027, 0.0, 0.2137], ["Ge", 0.2472, 0.25, 0.2137], ["Si", 0.0027, 0.5, 0.2137], ["Ge", 0.2472, 0.75, 0.2137], ["Si", 0.5027, 0.0, 0.2137], ["Ge", 0.7472, 0.25, 0.2137], ["Si", 0.5027, 0.5, 0.2137], ["Ge", 0.7472, 0.75, 0.2137], ["Si", 0.1223, 0.375, 0.1781], ["Ge", 0.3778, 0.125, 0.1781], ["Si", 0.1223, 0.875, 0.1781], ["Ge", 0.3778, 0.625, 0.1781], ["Si", 0.6223, 0.375, 0.1781], ["Ge", 0.8778, 0.125, 0.1781], ["Si", 0.6223, 0.875, 0.1781], ["Ge", 0.8778, 0.625, 0.1781], ["Si", 0.0027, 0.25, 0.1424], ["Ge", 0.2472, 0.0, 0.1424], ["Si", 0.0027, 0.75, 0.1424], ["Ge", 0.2472, 0.5, 0.1424], ["Si", 0.5027, 0.25, 0.1424], ["Ge", 0.7472, 0.0, 0.1424], ["Si", 0.5027, 0.75, 0.1424], ["Ge", 0.7472, 0.5, 0.1424], ["Si", 0.1223, 0.125, 0.1068], ["Ge", 0.3778, 0.375, 0.1068], ["Si", 0.1223, 0.625, 0.1068], ["Ge", 0.3778, 0.875, 0.1068], ["Si", 0.6223, 0.125, 0.1068], ["Ge", 0.8778, 0.375, 0.1068], ["Si", 0.6223, 0.625, 0.1068], ["Ge", 0.8778, 0.875, 0.1068], ["Si", 0.0016, 0.0036, 0.0711], ["Ge", 0.2441, 0.2538, 0.0713], ["Si", 0.9988, 0.5047, 0.0708], ["Ge", 0.2491, 0.7468, 0.0704], ["Si", 0.5042, 0.999, 0.0699], ["Ge", 0.7465, 0.251, 0.0694], ["Si", 0.5006, 0.5041, 0.0714], ["Ge", 0.7404, 0.7551, 0.0709], ["Si", 0.1178, 0.3815, 0.0352], ["Ge", 0.3835, 0.1334, 0.0366], ["Si", 0.1192, 0.8755, 0.0358], ["Ge", 0.4005, 0.6469, 0.0348], ["Si", 0.6185, 0.3799, 0.0343], ["Ge", 0.8846, 0.1317, 0.0342], ["Si", 0.6167, 0.8726, 0.0316], ["Ge", 0.8764, 0.6372, 0.0362], ["Si", 0.0235, 0.239, 0.9977], ["Ge", 0.2359, 0.0217, 0.0036], ["Si", 0.9758, 0.7796, 0.9996], ["Ge", 0.2674, 0.5033, 0.0056], ["Si", 0.4724, 0.2819, 0.9992], ["Ge", 0.7663, 0.9933, 0.9995], ["Si", 0.5563, 0.7566, 0.9808], ["Ge", 0.7358, 0.5244, 0.0002], ["O", 0.0332, 0.4894, 0.5567], ["Ba", 0.794, 0.0889, 0.4326], ["Ba", 0.5023, 0.5047, 0.4976], ["Ba", 0.2508, 0.2193, 0.9332], ["O", 0.3698, 0.1009, 0.887], ["O", 0.454, 0.006, 0.3975], ["O", 0.3205, 0.5449, 0.5311], ["Ba", 0.6946, 0.3833, 0.6795], ["O", 0.9599, 0.2144, 0.4738], ["O", 0.771, 0.0698, 0.8071], ["Ba", 0.2978, 0.7679, 0.5009], ["Ba", 0.6873, 0.7515, 0.6806], ["Ba", 0.1443, 0.7729, 0.7484], ["O", 0.6112, 0.3714, 0.8861], ["O", 0.07, 0.605, 0.8052], ["O", 0.9863, 0.2868, 0.9601], ["Ba", 0.9925, 0.7704, 0.8426], ["O", 0.2445, 0.2168, 0.3935], ["O", 0.067, 0.1616, 0.6362], ["Ba", 0.365, 0.5812, 0.6727], ["O", 0.1321, 0.1418, 0.9903], ["O", 0.2172, 0.4092, 0.8876], ["O", 0.644, 0.1274, 0.4805], ["O", 0.8593, 0.8746, 0.6506], ["O", 0.5112, 0.2387, 0.9613], ["Ba", 0.478, 0.6971, 0.7652], ["O", 0.815, 0.5101, 0.6411], ["O", 0.4872, 0.7552, 0.6474], ["O", 0.6364, 0.5372, 0.7223], ["O", 0.1256, 0.6237, 0.3617], ["O", 0.8705, 0.9787, 0.5389], ["Ba", 0.6721, 0.9247, 0.5097], ["Ba", 0.6614, 0.4809, 0.5952], ["O", 0.3618, 0.3749, 0.9895], ["O", 0.5146, 0.7431, 0.4824], ["Ba", 0.6732, 0.2598, 0.8269], ["Ba", 0.0597, 0.0487, 0.5064], ["O", 0.1719, 0.4901, 0.6416], ["Ba", 0.8807, 0.6083, 0.5242], ["O", 0.8043, 0.2835, 0.3948], ["O", 0.9293, 0.5936, 0.4646], ["O", 0.671, 0.9285, 0.4021], ["O", 0.0745, 0.9971, 0.7472], ["Ba", 0.0038, 0.6539, 0.6626], ["O", 0.2813, 0.2818, 0.7215], ["Ba", 0.2066, 0.6071, 0.5826], ["Ba", 0.5088, 0.0151, 0.9397], ["Ba", 0.8204, 0.5681, 0.764], ["O", 0.2858, 0.9939, 0.9613], ["O", 0.3787, 0.312, 0.4781], ["Ba", 0.1772, 0.3723, 0.5124], ["O", 0.7555, 0.6879, 0.3947], ["O", 0.5893, 0.0173, 0.5631], ["O", 0.8777, 0.8786, 0.9851], ["O", 0.6362, 0.8308, 0.9533], ["O", 0.3132, 0.5903, 0.7373], ["O", 0.0178, 0.712, 0.9648], ["Ba", 0.4016, 0.11, 0.5047], ["Ba", 0.9729, 0.3589, 0.6109], ["Ba", 0.4687, 0.3872, 0.7536], ["O", 0.981, 0.609, 0.724], ["Ba", 0.021, 0.9918, 0.6817], ["Ba", 0.0369, 0.4936, 0.9346], ["O", 0.3727, 0.8821, 0.7934], ["Ba", 0.2227, 0.7818, 0.9391], ["Ba", 0.805, 0.0225, 0.5987], ["O", 0.7457, 0.2627, 0.5935], ["O", 0.5408, 0.5056, 0.397], ["Ba", 0.7774, 0.2483, 0.5219], ["O", 0.231, 0.5478, 0.9629], ["O", 0.6282, 0.1416, 0.3741], ["Ba", 0.6355, 0.5624, 0.8559], ["Ba", 0.2859, 0.5847, 0.8452], ["O", 0.1809, 0.7774, 0.8728], ["Ba", 0.8082, 0.7165, 0.9318], ["Ba", 0.3677, 0.891, 0.8574], ["Ba", 0.507, 0.2043, 0.5957], ["O", 0.1564, 0.28, 0.8028], ["O", 0.262, 0.8303, 0.5623], ["Ba", 0.0068, 0.7101, 0.4177], ["O", 0.457, 0.6665, 0.8808], ["O", 0.7256, 0.0703, 0.9622], ["Ba", 0.5843, 0.9924, 0.7768], ["O", 0.2748, 0.7633, 0.3983], ["O", 0.9722, 0.489, 0.3899], ["Ba", 0.1795, 0.0301, 0.5922], ["O", 0.5065, 0.3873, 0.6419], ["O", 0.8993, 0.8612, 0.3681], ["O", 0.5619, 0.8656, 0.7224], ["O", 0.2462, 0.9735, 0.4745], ["Ba", 0.7345, 0.2836, 0.9382], ["O", 0.4865, 0.5002, 0.8096], ["O", 0.0134, 0.0453, 0.3929], ["Ba", 0.2623, 0.2783, 0.659], ["Ba", 0.0392, 0.2827, 0.4151], ["Ba", 0.3596, 0.2752, 0.8471], ["Ba", 0.7707, 0.4913, 0.4239], ["Ba", 0.0081, 0.4237, 0.8397], ["O", 0.3788, 0.0522, 0.6249], ["Ba", 0.4625, 0.8554, 0.5906], ["O", 0.4879, 0.195, 0.7903], ["O", 0.1795, 0.8161, 0.6821], ["Ba", 0.1397, 0.4476, 0.7506], ["Ba", 0.5211, 0.752, 0.4171], ["Ba", 0.2645, 0.1145, 0.7678], ["Ba", 0.385, 0.9232, 0.682], ["Ba", 0.9456, 0.1516, 0.7798], ["O", 0.7008, 0.4667, 0.5291], ["O", 0.4248, 0.748, 0.9643], ["O", 0.3834, 0.3766, 0.3648], ["O", 0.8883, 0.6131, 0.8759], ["Ba", 0.4604, 0.2561, 0.421], ["O", 0.845, 0.3722, 0.7947], ["O", 0.8022, 0.4933, 0.9595], ["Ba", 0.4463, 0.5222, 0.9328], ["O", 0.615, 0.6183, 0.9814], ["O", 0.2193, 0.1712, 0.5427], ["Ba", 0.2377, 0.9886, 0.411]]}, "structure_after_r2scan": {"lattice_angstrom": [[11.106, 0.0, 0.0], [0.0, 11.106, 0.0], [0.0, 0.0, 38.983]], "sites_fractional": [["Si", 0.9798, 0.9766, 0.3564], ["Ge", 0.276, 0.2574, 0.3494], ["Si", 0.0247, 0.517, 0.3529], ["Ge", 0.2431, 0.7279, 0.3539], ["Si", 0.5781, 0.9911, 0.3783], ["Ge", 0.743, 0.2345, 0.3557], ["Si", 0.4867, 0.4741, 0.3575], ["Ge", 0.7732, 0.7589, 0.3553], ["Si", 0.1229, 0.37, 0.3199], ["Ge", 0.4022, 0.1045, 0.3221], ["Si", 0.1275, 0.8778, 0.3211], ["Ge", 0.3902, 0.6201, 0.3207], ["Si", 0.6222, 0.3708, 0.3208], ["Ge", 0.8803, 0.1181, 0.3201], ["Si", 0.6187, 0.8779, 0.3262], ["Ge", 0.8845, 0.6229, 0.3182], ["Si", 0.0015, 0.2478, 0.2846], ["Ge", 0.2516, 0.0064, 0.2855], ["Si", 0.0063, 0.7527, 0.2844], ["Ge", 0.2492, 0.5001, 0.2849], ["Si", 0.5001, 0.2457, 0.2847], ["Ge", 0.7417, 0.9966, 0.2859], ["Si", 0.5062, 0.7542, 0.2863], ["Ge", 0.7468, 0.499, 0.2852], ["Si", 0.1223, 0.125, 0.2493], ["Ge", 0.3778, 0.375, 0.2493], ["Si", 0.1223, 0.625, 0.2493], ["Ge", 0.3778, 0.875, 0.2493], ["Si", 0.6223, 0.125, 0.2493], ["Ge", 0.8778, 0.375, 0.2493], ["Si", 0.6223, 0.625, 0.2493], ["Ge", 0.8778, 0.875, 0.2493], ["Si", 0.0027, 0.0, 0.2137], ["Ge", 0.2472, 0.25, 0.2137], ["Si", 0.0027, 0.5, 0.2137], ["Ge", 0.2472, 0.75, 0.2137], ["Si", 0.5027, 0.0, 0.2137], ["Ge", 0.7472, 0.25, 0.2137], ["Si", 0.5027, 0.5, 0.2137], ["Ge", 0.7472, 0.75, 0.2137], ["Si", 0.1223, 0.375, 0.1781], ["Ge", 0.3778, 0.125, 0.1781], ["Si", 0.1223, 0.875, 0.1781], ["Ge", 0.3778, 0.625, 0.1781], ["Si", 0.6223, 0.375, 0.1781], ["Ge", 0.8778, 0.125, 0.1781], ["Si", 0.6223, 0.875, 0.1781], ["Ge", 0.8778, 0.625, 0.1781], ["Si", 0.0027, 0.25, 0.1424], ["Ge", 0.2472, 0.0, 0.1424], ["Si", 0.0027, 0.75, 0.1424], ["Ge", 0.2472, 0.5, 0.1424], ["Si", 0.5027, 0.25, 0.1424], ["Ge", 0.7472, 0.0, 0.1424], ["Si", 0.5027, 0.75, 0.1424], ["Ge", 0.7472, 0.5, 0.1424], ["Si", 0.1223, 0.125, 0.1068], ["Ge", 0.3778, 0.375, 0.1068], ["Si", 0.1223, 0.625, 0.1068], ["Ge", 0.3778, 0.875, 0.1068], ["Si", 0.6223, 0.125, 0.1068], ["Ge", 0.8778, 0.375, 0.1068], ["Si", 0.6223, 0.625, 0.1068], ["Ge", 0.8778, 0.875, 0.1068], ["Si", 0.0013, 0.0034, 0.0714], ["Ge", 0.2452, 0.2533, 0.0714], ["Si", 0.9994, 0.5033, 0.0713], ["Ge", 0.2497, 0.7449, 0.0706], ["Si", 0.5039, 0.999, 0.0703], ["Ge", 0.7464, 0.2509, 0.0697], ["Si", 0.4982, 0.5051, 0.0714], ["Ge", 0.7403, 0.7547, 0.0712], ["Si", 0.118, 0.3803, 0.0355], ["Ge", 0.3845, 0.1326, 0.0365], ["Si", 0.1198, 0.8736, 0.0366], ["Ge", 0.4, 0.6465, 0.0338], ["Si", 0.6178, 0.38, 0.0348], ["Ge", 0.8843, 0.1314, 0.0345], ["Si", 0.6167, 0.8733, 0.0321], ["Ge", 0.8774, 0.6349, 0.0371], ["Si", 0.0258, 0.2375, 0.9988], ["Ge", 0.2357, 0.0194, 0.0048], ["Si", 0.976, 0.7771, 0.0008], ["Ge", 0.2665, 0.5, 0.0053], ["Si", 0.4741, 0.2813, 0.9992], ["Ge", 0.7679, 0.9904, 0.0006], ["Si", 0.5598, 0.7612, 0.9813], ["Ge", 0.7383, 0.5227, 0.001], ["O", 0.0481, 0.4319, 0.5557], ["Ba", 0.7995, 0.067, 0.4303], ["Ba", 0.5171, 0.4763, 0.4964], ["Ba", 0.248, 0.2119, 0.9338], ["O", 0.3664, 0.0659, 0.888], ["O", 0.4576, 0.0085, 0.4015], ["O", 0.3437, 0.4995, 0.534], ["Ba", 0.6807, 0.3193, 0.6741], ["O", 0.9782, 0.1898, 0.4746], ["O", 0.7552, 0.02, 0.8084], ["Ba", 0.2907, 0.7245, 0.4984], ["Ba", 0.6794, 0.6878, 0.6767], ["Ba", 0.1321, 0.7091, 0.7469], ["O", 0.6663, 0.3327, 0.8816], ["O", 0.0925, 0.5503, 0.8083], ["O", 0.9921, 0.2844, 0.9605], ["Ba", 0.0169, 0.7255, 0.8423], ["O", 0.2434, 0.2136, 0.3929], ["O", 0.0521, 0.1058, 0.6336], ["Ba", 0.3612, 0.5148, 0.6724], ["O", 0.1301, 0.1364, 0.9912], ["O", 0.2056, 0.3673, 0.8824], ["O", 0.6676, 0.0713, 0.4844], ["O", 0.8568, 0.8142, 0.651], ["O", 0.5168, 0.244, 0.9609], ["Ba", 0.4728, 0.6505, 0.764], ["O", 0.8011, 0.4605, 0.6389], ["O", 0.4757, 0.6882, 0.6427], ["O", 0.6249, 0.4736, 0.7171], ["O", 0.1254, 0.6186, 0.3637], ["O", 0.8907, 0.9678, 0.5409], ["Ba", 0.698, 0.8744, 0.511], ["Ba", 0.6455, 0.4258, 0.5929], ["O", 0.3591, 0.3692, 0.9899], ["O", 0.5124, 0.7174, 0.4843], ["Ba", 0.6667, 0.2255, 0.8238], ["Ba", 0.0774, 0.0217, 0.5055], ["O", 0.1619, 0.4329, 0.6412], ["Ba", 0.8959, 0.5601, 0.5255], ["O", 0.8, 0.2754, 0.3971], ["O", 0.9192, 0.6008, 0.4653], ["O", 0.6661, 0.9128, 0.4029], ["O", 0.0647, 0.9379, 0.7479], ["Ba", 0.9962, 0.5983, 0.6623], ["O", 0.2694, 0.2277, 0.7198], ["Ba", 0.2138, 0.555, 0.5836], ["Ba", 0.5085, 0.0159, 0.9414], ["Ba", 0.7972, 0.5034, 0.7604], ["O", 0.2843, 0.9909, 0.9625], ["O", 0.4019, 0.2762, 0.4767], ["Ba", 0.2103, 0.3209, 0.5149], ["O", 0.7595, 0.6838, 0.3953], ["O", 0.5993, 0.9512, 0.5642], ["O", 0.8768, 0.8741, 0.9862], ["O", 0.6393, 0.8325, 0.9525], ["O", 0.3051, 0.5328, 0.7379], ["O", 0.0179, 0.7088, 0.9658], ["Ba", 0.4275, 0.0606, 0.4955], ["Ba", 0.9673, 0.3112, 0.6098], ["Ba", 0.4592, 0.3418, 0.7516], ["O", 0.9725, 0.554, 0.7247], ["Ba", 0.0143, 0.9353, 0.6816], ["Ba", 0.0361, 0.4917, 0.9337], ["O", 0.3929, 0.8356, 0.7965], ["Ba", 0.2219, 0.7802, 0.9412], ["Ba", 0.8067, 0.9831, 0.6005], ["O", 0.7371, 0.2154, 0.5926], ["O", 0.5386, 0.503, 0.3958], ["Ba", 0.7959, 0.2045, 0.5224], ["O", 0.2357, 0.5434, 0.9615], ["O", 0.6358, 0.1283, 0.3754], ["Ba", 0.6621, 0.5292, 0.8562], ["Ba", 0.3041, 0.5422, 0.8468], ["O", 0.2027, 0.7324, 0.8748], ["Ba", 0.8074, 0.7133, 0.9328], ["Ba", 0.3937, 0.847, 0.8607], ["Ba", 0.4903, 0.1391, 0.5901], ["O", 0.1488, 0.2121, 0.8027], ["O", 0.2463, 0.7764, 0.5599], ["Ba", 0.9988, 0.7105, 0.4169], ["O", 0.4826, 0.6274, 0.8812], ["O", 0.7287, 0.0649, 0.9629], ["Ba", 0.5792, 0.9526, 0.7734], ["O", 0.2827, 0.7572, 0.3972], ["O", 0.9695, 0.483, 0.3902], ["Ba", 0.1748, 0.9762, 0.5893], ["O", 0.4875, 0.326, 0.6399], ["O", 0.8919, 0.8658, 0.3688], ["O", 0.5525, 0.8067, 0.7195], ["O", 0.2465, 0.9301, 0.472], ["Ba", 0.7494, 0.2735, 0.9397], ["O", 0.5239, 0.4627, 0.8055], ["O", 0.0149, 0.0411, 0.3926], ["Ba", 0.254, 0.2202, 0.6569], ["Ba", 0.0385, 0.274, 0.4147], ["Ba", 0.3372, 0.2163, 0.8431], ["Ba", 0.7669, 0.487, 0.4226], ["Ba", 0.0089, 0.3759, 0.8408], ["O", 0.3719, 0.9874, 0.6221], ["Ba", 0.4571, 0.7932, 0.5858], ["O", 0.4734, 0.1505, 0.7882], ["O", 0.1674, 0.7594, 0.6818], ["Ba", 0.1269, 0.3878, 0.7519], ["Ba", 0.5179, 0.7402, 0.4175], ["Ba", 0.2609, 0.056, 0.7641], ["Ba", 0.3774, 0.856, 0.6775], ["Ba", 0.9435, 0.0906, 0.7842], ["O", 0.7109, 0.4318, 0.5289], ["O", 0.4306, 0.7492, 0.9625], ["O", 0.3732, 0.3824, 0.3642], ["O", 0.9025, 0.5895, 0.8784], ["Ba", 0.4628, 0.2514, 0.4151], ["O", 0.8562, 0.3168, 0.7898], ["O", 0.8023, 0.4905, 0.9603], ["Ba", 0.4597, 0.525, 0.9384], ["O", 0.6244, 0.6254, 0.9821], ["O", 0.2672, 0.1228, 0.5445], ["Ba", 0.2381, 0.9793, 0.4081]]}, "definitions": "The barrier for holes is the channel's valence edge less the insulator's, and that for electrons is the insulator's conduction edge less the channel's. By our own rule, the glass's valence edge passes over one filled level for every 20 anions, which in oxides usually puts it 0.2 to 0.7 eV under the highest, and with nitrogen can put it further. Its conduction edge passes over up to as many empty levels that are spread over fewer than ten atoms.", "run_times": ["r²SCAN and HSE06 on the channel's crystal in our DFT code (8 atoms): 40 s on 16 vCPUs (AMD EPYC).", "melt, quench and vibrations of the glass with PET-MAD, 6 runs (88 atoms): 935 to 1,506 s each on 4 vCPUs (AMD EPYC).", "r²SCAN relaxation of the glass in our DFT code, 6 runs (88 atoms): 201 to 2,735 s each on 16 vCPUs (AMD EPYC, Intel Xeon).", "levels of the glass in our DFT code, once with HSE06 and twice with dielectric-dependent PBE0, 6 runs (88 atoms): 299 to 526 s each on 16 vCPUs (AMD EPYC, Intel Xeon).", "melt and quench of the insulator on the channel with PET-MAD, 10 runs (206 atoms): 515 to 1,121 s each on 16 vCPUs (AMD EPYC, Intel Xeon).", "r²SCAN relaxation of the stack in our DFT code, 10 runs (206 atoms): 243 to 669 s each on 16 vCPUs (AMD EPYC, Intel Xeon)."]}